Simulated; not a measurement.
{"formula": "Mn2Os(CN)6", "space_group": "P-31m", "property": "Bader charges", "method": {"name": "r²SCAN, with Bader's analysis of the density", "program": "our DFT code", "known_error": "In our tests on over 100 crystals, our DFT code's and VASP's mean charges of an element differed by 0.01 e in the median, and by about 0.3 e at most, in perchlorates, where our DFT code's match a calculation with all the electrons."}, "notes": ["A Bader charge is not an oxidation state: in a salt it's usually smaller, and in an alloy it also counts how the atoms share the space.", "Our own script averages the atoms' charges, and gives any maximum of the density on a bond between two like atoms of a non-metal or metalloid to those atoms.", "The values leave out spin–orbit coupling.", "The remaining notes are on the crystal's structure and ground state.", "r²SCAN can choose the wrong magnetic order, or give one to a crystal that really has none."], "caution": "The crystal's structure or ground state is in some doubt; see the notes after the results.", "values": {"mean_charges_e": {"Mn": 1.58, "Os": 1.29, "C": 0.85, "N": -1.59}, "mean_basin_volumes_Å3": {"Mn": 10.5, "Os": 14.1, "C": 10.8, "N": 18.1}}, "structure": {"cell": {"a": 6.053, "c": 6.707}, "sites": [["Mn", "2c", "1/3", "2/3", 0], ["Os", "1b", 0, 0, 0.5], ["C", "6k", 0.2582, 0, 0.313], ["N", "6k", 0.3916, 0, 0.1856]], "relaxed_in": "r²SCAN", "starting_structure": "a calculated one from the Open Quantum Materials Database"}, "ground_state": {"method": "r²SCAN", "program": "our DFT code", "energy_above_hull_meV_per_atom": 130, "magnetic_order": "antiferromagnetic"}, "notes_on_the_results": {"notes": ["The remaining notes are on the crystal's structure and ground state.", "Without a U, the gap in r²SCAN of a compound with moments on an open d shell can be several times too narrow."]}, "run_times": {"this_property": ["Our DFT code, r²SCAN single point with Bader charges (30 atoms, 96 k-points, spin-polarised): 22 s on 16 vCPUs (AMD EPYC)."]}}